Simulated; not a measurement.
{"formula": "C17H14ClN3O4", "space_group": "C2/c", "property": "refractive index and optical absorption", "method": {"name": "r²SCAN+rVV10 by independent particles, moved to HSE06's gap, without excitons, local fields, phonons or spin–orbit coupling", "program": "dft", "known_error": "In our tests on three crystals of molecules or rare-gas atoms the refractive index was 6 to 9% too high, partly because their relaxed cells are denser than the measured ones."}, "notes": ["Local fields, which are strong in a molecule or a molecular ion, would lower the index most along its bonds, and can halve the birefringence, though they hardly changed a carbonate's.", "The onsets rest on HSE06's gap, which is too narrow in such crystals, and leave out excitons, which lower a real edge and so take back much of that error, or reverse it. In our two tests, that gap lay 0.3 and 0.4 eV above the measured edge of absorption.", "Coordinates of k are in the reciprocal axes of the conventional cell.", "The remaining notes are on the crystal's structure and ground state.", "In a crystal of molecules, the gap in r²SCAN+rVV10 was typically 35 to 45% narrower than by G₀W₀ in our tests."], "structure": {"cell": {"a": 10.269, "b": 22.914, "c": 6.469, "beta": 99.25}, "sites": [["C", "4e", 0, 0.2439, 0.25], ["C", "8f", 0.0669, 0.1486, 0.7702], ["C", "8f", 0.0712, 0.0407, 0.7722], ["C", "8f", 0.1157, 0.1532, 0.2774], ["C", "8f", 0.1184, 0.2133, 0.2781], ["C", "8f", 0.1385, 0.095, 0.7923], ["C", "8f", 0.1589, 0.4585, 0.1393], ["C", "8f", 0.223, 0.4058, 0.1631], ["C", "8f", 0.2341, 0.49, 0.6638], ["H", "4e", 0, 0.0795, 0.25], ["H", "4e", 0, 0.2911, 0.25], ["H", "8f", 0.0524, 0.4605, 0.1009], ["H", "8f", 0.121, 0.1894, 0.7888], ["H", "8f", 0.2038, 0.1267, 0.2971], ["H", "8f", 0.2128, 0.2352, 0.2957], ["H", "8f", 0.1688, 0.3651, 0.1445], ["H", "8f", 0.1837, 0.4482, 0.6469], ["O", "8f", 0.0574, 0.3643, 0.6042], ["O", "8f", 0.1021, 0.2915, 0.8658], ["N", "4e", 0, 0.1249, 0.25], ["N", "8f", 0.1355, 0.011, 0.2932], ["Cl", "4e", 0, 0.6721, 0.25]], "relaxed_in": "r²SCAN+rVV10", "starting_structure": "a measured one from the Crystallography Open Database"}, "values": {"refractive_index_at_long_wavelengths": 1.84, "electronic_permittivity": 3.39, "refractive_index_at_589_nm": 1.91, "refractive_index_at_589_nm_by_polarisation": {"along c": 1.56, "along b": 1.98, "perpendicular to the bc plane": 2.15}, "birefringence_at_long_wavelengths": 0.492, "birefringence_at_589_nm": 0.585, "abbe_number": 15, "onset_of_direct_absorption_at_1_per_μm_eV": 3.8, "onset_above_band_gap_eV": 0.06, "onset_of_direct_absorption_at_10_per_μm_eV": 4.13, "direct_absorption_at_589_nm_per_μm": 0, "efficiency_of_an_ideal_solar_cell_0.5_μm_thick_by_direct_absorption_percent": 0.3}, "ground_state": {"method": "r²SCAN+rVV10", "program": "dft", "energy_above_hull_meV_per_atom": 438, "magnetic_order": "none"}, "notes_on_the_results": {"notes": ["Every transition is moved up by 0.69 eV, which makes the least direct gap 3.76 eV, as in HSE06. That is also its band gap, to within 0.02 eV.", "The transition across r²SCAN+rVV10's least direct gap, at the zone-boundary point k = (0.5, 0.5, 0), is forbidden or nearly so: its Kane energy 2|p|²/m is under 0.01 eV. The first transition at that point whose mean Kane energy is 1 eV or more lies 0.43 eV higher.", "Some polarisation reaches 1 per μm at 3.79 eV, and at 3.97 eV all of them do, a spread of 0.18 eV. The first polarisation lies along b and the last at 15° from c, 90° apart.", "Up to 11 eV, the mean ε₂, smoothed by 0.1 eV, has 6 peaks, of which the lowest in energy and the most prominent are 5.8 at 4.5 eV, 3.5 at 5.5 eV, 2.7 at 6.2 eV and 2.0 at 6.9 eV.", "The remaining notes are on the crystal's structure and ground state.", "Its volume ends 8% smaller than in the measured structure from which it began. The calculation leaves out thermal and zero-point expansion."]}, "run_times": {"this_property": ["HSE06 single point with band energies (78 atoms, 9 k-points, bands at 5 k-points): 20 s on 32 vCPUs (AMD EPYC).", "r²SCAN+rVV10 single point with independent-particle optics (78 atoms, 24 k-points, 312 bands, k·p interpolation between the k-points): 64 s on 16 vCPUs (AMD EPYC).", "r²SCAN+rVV10 single point with independent-particle optics (78 atoms, 24 k-points, 1 k-point for the optics, 108 empty bands): 30 s on 16 vCPUs (AMD EPYC).", "Together these used 36 vCPU-minutes."]}}